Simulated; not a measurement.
{"formula": "Ce2VO2Se2", "space_group": "C2/m", "property": "effective masses", "method": {"name": "r²SCAN without spin–orbit coupling or phonons, as the bare bands' conductivity masses, averaged over each edge's carriers at 300 K", "program": "The DFT code and BoltzTraP2 26.3.1"}, "notes": ["A carrier's mass is the harmonic mean over directions.", "The distance to the next band is the least at one k-point, among the states within 0.1 eV of the edge.", "A density-of-states mass is that of one band with both spins which would hold as many carriers.", "The moments are held in their order, which a real crystal may have lost at 300 K. Another order, even of nearly the same energy, can halve or double a heavy mass.", "Values are capped at 50 mₑ. A heavier mass is only rough, and the interpolation's noise can make it far too light.", "Coordinates of k are in the reciprocal axes of the conventional cell.", "The remaining notes are on the crystal's structure and ground state.", "r²SCAN leaves the 4f electron of trivalent Ce at the Fermi level, which can make an insulator a metal. A partly filled 4f shell has several states in r²SCAN, and a calculation can end in one that is up to 0.1 eV per atom above the lowest.", "Beside the open 4f shell of trivalent Ce, Eu or Yb, the gap in r²SCAN usually opens at the 4f levels, and was 4 to 8 times too narrow in our tests on five oxides.", "r²SCAN can choose the wrong magnetic order, or give one to a crystal that really has none."], "caution": "Some of these results are doubtful; see the notes after them.", "structure": {"cell": {"a": 11.713, "b": 3.92, "c": 7.03, "beta": 122.33}, "sites": [["Ce", "4i", 0.1954, 0, 0.7421], ["V", "2a", 0, 0, 0], ["O", "4i", 0.1988, 0, 0.0822], ["Se", "4i", 0.4438, 0, 0.6942]], "relaxed_in": "r²SCAN", "starting_structure": "a calculated one from the Alexandria database"}, "values": {"electron_mass_mₑ": 4.1, "electron_masses_by_direction_mₑ": {"along b": 2.3, "along c": 3.5, "normal to the bc plane": 49}, "electron_density_of_states_mass_mₑ": 4.5, "effective_density_of_conduction_states_at_300_K_per_cm3": 2.4e+20, "conduction_bottom_at": "near k = (0.58, 0, −0.5)", "distance_to_the_next_conduction_band_of_its_spin_eV": 0.06, "distance_to_the_conduction_bottom_of_the_other_spin_eV": 0.08, "hole_mass_mₑ": 49, "hole_masses_by_direction_mₑ": {"along b": 28, "at 20° from [101]": "over 50", "at 12° from [10−1]": "over 50"}, "hole_density_of_states_mass_mₑ": 20, "effective_density_of_valence_states_at_300_K_per_cm3": 2.2e+21, "valence_top_at": "near k = (0, 0.46, 0)", "distance_to_the_next_valence_band_of_its_spin_eV": 0.0, "distance_to_the_valence_top_of_the_other_spin_eV": 1.9}, "ground_state": {"method": "r²SCAN", "program": "dft", "energy_above_hull_meV_per_atom": 0, "magnetic_order": "ferromagnetic", "kind_of_order_is_decided_in_this_method": false}, "notes_on_the_results": {"notes": ["Holes, whose edge lies at a point near k = (0, 0.46, 0): 27.9 mₑ along b, 63 at 20° from [101] and 100 at 12° from [10−1], with a harmonic mean of 48.6. Their density-of-states mass, that of one band with both spins which would hold as many carriers as all their valleys do, is 19.8 mₑ. At the edge's own wavevector, the next band of its spin lies 0.06 eV lower. Among the states within 0.1 eV of the edge, that vertical distance falls to zero. The other spin's edge lies about 1.90 eV lower.", "HSE06 puts the conduction bottom at zone-boundary point k = (1, 0, 0), so the electrons' masses may differ from these.", "HSE06 puts the valence top at zone-boundary point k = (0, 0, 0.5), so the holes' masses may differ from these.", "The gap of these bands, 0.64 eV, is well under HSE06's, 1.97, but HSE06 can overstate the gaps of such compounds, so either may be the nearer.", "The conduction band may be cerium's 4f, which r²SCAN misplaces.", "The remaining notes are on the crystal's structure and ground state.", "The magnetic order is undecided, since the lowest states are too close to rank with confidence.", "The gap depends on the order: in r²SCAN and on the same k-points, another state, with opposed spins and no net moment, has a gap that is 0.17 eV wider."], "on_the_method": {"known_error": "We have no test on magnets or on bands as narrow as its electrons' and holes', whose masses depend strongly on the functional, and whose real carriers often hop as small polarons."}}, "run_times": {"this_property": ["r²SCAN single point with band energies, 5 runs (7 atoms, 288 k-points, spin-polarised): from 18 s (bands at 117 k-points) to 37 s (bands at 288 k-points) on 16 vCPUs, summing to 2.2 min.", "r²SCAN single point with band energies (7 atoms, 288 k-points, bands at 1 k-point, spin-polarised): 39 s on 4 vCPUs (AMD EPYC).", "BoltzTraP2, band interpolation and Boltzmann transport (7 atoms, 12 bands, 484 irreducible k-points): 18 s on 4 vCPUs (AMD EPYC).", "Together these used 39 vCPU-minutes."]}}